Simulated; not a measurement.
{"formula": "Ta4Mo", "space_group": "I4/m", "property": "Bader charges", "method": {"name": "r²SCAN, with Bader's analysis of the density", "program": "our DFT code", "known_error": "In our tests on over 100 crystals, our DFT code's and VASP's mean charges of an element differed by 0.01 e in the median, and by about 0.3 e at most, in perchlorates, where our DFT code's match a calculation with all the electrons."}, "notes": ["A Bader charge is not an oxidation state: in a salt it's usually smaller, and in an alloy it also counts how the atoms share the space.", "Our own script averages the atoms' charges, and gives any maximum of the density on a bond between two like atoms of a non-metal or metalloid to those atoms.", "Electrons between the atoms, as in an electride, count as an atom's unless the density has a maximum there.", "The values leave out spin–orbit coupling."], "values": {"mean_charges_e": {"Ta": 0.16, "Mo": -0.65}, "mean_basin_volumes_Å3": {"Ta": 17.4, "Mo": 18.1}}, "structure": {"cell": {"a": 7.354, "c": 3.241}, "sites": [["Ta", "8h", 0.2094, 0.4081, 0], ["Mo", "2a", 0, 0, 0]], "relaxed_in": "r²SCAN", "starting_structure": "a calculated one from the Alexandria database"}, "ground_state": {"method": "r²SCAN", "program": "our DFT code", "energy_above_hull_meV_per_atom": 0, "magnetic_order": "none"}, "run_times": {"this_property": ["Our DFT code, r²SCAN single point with Bader charges (5 atoms, 1,029 k-points): 28 s on 4 vCPUs (AMD EPYC)."]}}